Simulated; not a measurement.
{"formula": "MgCdSi2As4", "space_group": "I-4", "property": "doping limits", "method": {"name": "r²SCAN supercells of the charged native defects, at one k-point, corrected for their size, and set against HSE06's band edges", "program": "VASP 6.6.1, with our DFT code for the band edges and the permittivity, and pydefect 0.10.1 for the correction", "known_error": "Where two crystals' limits differed by 0.75 eV or more, the one with the lower value had reached the higher measured carrier density in 26 of 26 p-type pairs, mostly against three oxides, and 36 of 47 n-type ones, and in wide gaps the limits can be too hopeful by 0.7 eV or more."}, "notes": ["The limits are from vacancies of Mg, Cd, Si and As; interstitial Mg, Cd, Si and As; the antisites As on Mg, As on Cd, As on Si, Mg on As, Cd on As, Si on Mg, Si on Cd, Mg on Si, Cd on Si and Si on As. Net charges are in brackets, with any spin. With its electrons paired, each is taken at its usual charges, or, if it has none, at growing charges of both signs, up to one that is too great for it, and beyond 4 only as far as its ions' full charges lead. Unpaired electrons are tried where one of those states has a level for them. A listed state needn't be the defect's stable one anywhere in the gap, and at a high charge may include carriers that the host traps beside it. The supercell has 48 atoms, and its images lie 10.8 Å apart. There, at one mean-value k-point, away from Γ, VASP relaxed 98 defect structures with PBEsol, and then, with r²SCAN, each defect's best at each charge that it held. A relaxation stops, often at its first step in the second functional, once it is predicted to gain under 4 meV more in the first or 8 meV in the second, and that gain is counted. One that runs out of steps may have up to 50 meV left. The size correction (after Kumagai and Oba) uses a static permittivity of 12.0 to 12.3 by axis.", "A limit is the Fermi level at which the first of these native defects costs nothing, and says nothing of whether a dopant dissolves or is shallow.", "The remaining notes are on the crystal's structure and ground state.", "The gap in r²SCAN is typically 20 to 30% too narrow, by our tests."], "structure": {"cell": {"a": 5.913, "c": 10.823}, "sites": [["Mg", "2a", 0, 0, 0], ["Cd", "2c", 0, 0.5, 0.25], ["Si", "2b", 0, 0, 0.5], ["Si", "2d", 0, 0.5, 0.75], ["As", "8g", 0.2114, 0.2535, 0.6229]], "relaxed_in": "r²SCAN", "starting_structure": "a calculated one from the Open Quantum Materials Database"}, "values": {"host_band_gap_eV": 1.88, "p_type_limit_above_valence_band_eV": -0.03, "n_type_limit_below_conduction_band_eV": 0.29, "growth_for_these_limits": "the best for each doping"}, "ground_state": {"method": "r²SCAN", "program": "our DFT code", "energy_above_hull_meV_per_atom": 0, "magnetic_order": "none"}, "notes_on_the_results": {"notes": ["Aligned by the mean electrostatic potential, HSE06's valence-band top lies 0.21 eV below r²SCAN's, and its conduction-band bottom 0.10 eV above r²SCAN's, whose gap is 1.57 eV with the supercell's settings. The chemical potentials are bounded by the crystal's competing phases, calculated in our DFT code with r²SCAN at 0 K. Any lower form of its own formula is ignored.", "p-type limit: −0.03 eV, counted from the valence-band top into the gap, and so inside the band. Only with the Fermi level there would Si on Mg (2+) cost nothing. By HSE06's edges that is too near the edge to tell whether p-type doping is hindered. This is in the growth that favours p-type doping most, with chemical potentials, counted from the elements at 0 K, of −1.28 eV for Mg, −0.40 eV for Cd, −0.29 eV for Si and −0.06 eV for As, in equilibrium with solid CdSiAs₂ from the Materials Project, solid Mg₃As₂ from the Materials Project and solid MgAs₄ from the Materials Project.", "In that growth, with the Fermi level at the valence-band top, the formation energies, in the order in which the donors would pin it, are 0.07 eV for Si on Mg (2+), 0.18 eV for Si on Cd (2+), 0.11 eV for As on Si (+), 0.56 eV for interstitial Mg (2+), 0.85 eV for As on Mg (3+), 0.96 eV for As on Cd (3+), 0.68 eV for As on Mg (2+, spin 1/2), 0.70 eV for As on Cd (2+, spin 1/2), 1.15 eV for interstitial Cd (2+), 1.85 eV for interstitial As (3+), 2.57 eV for interstitial Si (4+), 2.14 eV for Cd on As (3+), 2.21 eV for the As vacancy (3+), 2.34 eV for interstitial Si (3+, spin 1/2), 0.82 eV for As on Cd (+), 0.88 eV for As on Mg (+), 1.83 eV for interstitial As (2+, spin 1/2), 2.77 eV for Mg on As (3+), 3.75 eV for Mg on As (4+, spin 1/2), 1.89 eV for Cd on As (2+, spin 1/2), 4.91 eV for Mg on As (5+), 0.99 eV for Si on Mg (+, spin 1/2), 1.03 eV for Si on Cd (+, spin 1/2), 2.26 eV for the As vacancy (2+, spin 1/2), 2.34 eV for interstitial Si (2+), 2.68 eV for Mg on As (2+, spin 1/2), 1.91 eV for Cd on As (+), 1.93 eV for interstitial As (+), 2.19 eV for interstitial Mg (+, spin 1/2), 2.34 eV for interstitial Cd (+, spin 1/2), 2.35 eV for the As vacancy (+), 2.86 eV for Mg on As (+) and 3.36 eV for interstitial Si (+, spin 1/2). Where a defect costs more at a greater charge, by these energies it never takes that charge with the Fermi level in the gap. Si on Mg (2+) has 4 As at 2.46 Å, where Mg had 4 As at 2.61 Å.", "n-type limit: 0.29 eV, counted from the conduction-band bottom into the gap. With the Fermi level there, the Mg vacancy (2−) and Mg on Si (2−) cost nothing. By HSE06's edges that is too near the edge to tell whether n-type doping is hindered. This is in the growth that favours n-type doping most, with chemical potentials, counted from the elements at 0 K, of −1.31 eV for Mg, −0.42 eV for Cd, −0.11 eV for Si and −0.14 eV for As, in equilibrium with solid CdSiAs₂ from the Materials Project and solid SiAs (structure by analogy). The limit depends on how stable solid SiAs really is, for which only a predicted structure was used.", "In that growth, with the Fermi level at the conduction-band bottom, the formation energies, in the order in which the acceptors would pin it, are −0.58 eV for the Mg vacancy (2−), −0.58 eV for Mg on Si (2−), −0.52 eV for the Cd vacancy (2−), −0.39 eV for Cd on Si (2−), 0.57 eV for the Si vacancy (4−), 0.76 eV for the Si vacancy (3−, spin 1/2), 0.49 eV for Si on As (−), 0.59 eV for Cd on Si (−, spin 1/2), 2.01 eV for the As vacancy (3−), 0.84 eV for Mg on Si (−, spin 1/2), 0.85 eV for the Mg vacancy (−, spin 1/2), 1.76 eV for the As vacancy (2−, spin 1/2), 0.91 eV for the Cd vacancy (−, spin 1/2), 3.97 eV for interstitial As (4−, spin 1/2), 2.99 eV for interstitial As (3−), 3.41 eV for Cd on As (3−), 2.58 eV for Cd on As (2−, spin 1/2), 4.08 eV for Mg on As (3−), 3.14 eV for interstitial As (2−, spin 1/2), 1.79 eV for the As vacancy (−), 3.80 eV for Mg on As (2−, spin 1/2), 2.09 eV for interstitial As (−), 2.28 eV for Cd on As (−) and 3.40 eV for Mg on As (−). Where a defect costs more at a greater charge, by these energies it never takes that charge with the Fermi level in the gap. Around the Mg vacancy (2−), its 4 nearest As (at first 2.61 Å away) move about 0.25 Å inwards.", "Cd on As (5+) and Cd on As (4+) are left out, since each doesn't hold that charge here, and takes electrons from the valence band or from distant atoms. Whether a defect holds a charge was tested only in PBEsol or r²SCAN, so a state that is left out might be held with the Fermi level between r²SCAN's band edge and HSE06's. The p-type limit lies beyond r²SCAN's own band edge, so such a state could pin the Fermi level sooner. A hole or an electron in a wide orbital that is made of a band's own states is taken to move with that band's edge from r²SCAN to HSE06. The formation energies above include that change, which is 0.10 eV for interstitial Mg (+, spin 1/2), 0.41 eV for Mg on As (5+), 0.21 eV for Mg on As (4+, spin 1/2), 0.21 eV for the Mg vacancy (−, spin 1/2), 0.21 eV for the Cd vacancy (−, spin 1/2), 0.10 eV for interstitial As (4−, spin 1/2), 0.10 eV for Mg on As (2−, spin 1/2), 0.21 eV for Mg on Si (−, spin 1/2), 0.21 eV for Cd on As (3−) and 0.10 eV for Cd on As (2−, spin 1/2)."]}, "run_times": {"this_property": ["Our DFT code, r²SCAN single point (8 atoms, 4×4×4 k-mesh): 8 s on 4 vCPUs (Intel Xeon 6975P-C).", "Our DFT code, HSE06 single point with band energies (8 atoms, 4×4×4 k-mesh, bands at 4 k-points): 51 s on 16 vCPUs (Intel Xeon).", "Our DFT code, r²SCAN single point with band energies (8 atoms, 5×5×5 k-mesh, bands at 4 k-points): 10 s on 4 vCPUs (Intel Xeon Platinum 8259CL).", "Our DFT code, r²SCAN DFPT Γ-point phonons, permittivity and Born charges with their ground state (8 atoms, 75 k-points, 7×7×7 k-mesh for the density and further k-points of its own for the field's response): 2.8 min on 4 vCPUs (Intel Xeon 6975P-C).", "pydefect, finite-size charge corrections, 155 runs: 1 to 4 s each on 4 vCPUs, summing to 6.6 min.", "Its runs, timed or not, include those on the perfect crystal, and any on an element, but not those behind its hull of competing phases."]}}